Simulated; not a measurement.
{"formula": "SrCa2Mg3", "space_group": "P4/mmm", "property": "optical response and colour of a metal", "method": {"name": "r²SCAN", "program": "dft", "known_error": "In our tests on 21 metals, its reflectance near 633 nm missed the measured one by 4 percentage points in the median, but by 19 to 28 in copper, TiN and AuAl₂, and in an earlier test by 38 in VN."}, "notes": ["The spectrum is that of independent particles, without local fields or spin–orbit coupling. The free electrons' damping isn't calculated, but taken as 0.1 eV. The transitions between bands are smeared by 0.1 eV, and their lifetimes, which would smooth peaks and dips, are left out.", "A reflectance is a flat surface's at normal incidence, and the colour is that of its mirror reflection in daylight. They and ε are means over polarisations. The film is free-standing and has that mean ε, and the sunlight is AM1.5G. The sphere is far smaller than the wavelength, and a value for a range is a mean over photon energy. The dip is the lowest clear local minimum from 390 to 750 nm, and its place is only rough.", "The lowest plasmon is taken as the first energy at which ε₁ rises through zero with an ε₂ under 2, or under 5 if that zero is sharp. The strongest peak of energy loss can lie far higher. Over 8 eV ε₁ often grazes zero, so the plasmon can be many eV wide, and another zero could have counted. Its energy hasn't been tested against measurement."], "structure": {"cell": {"a": 4.044, "c": 12.182}, "sites": [["Sr", "1a", 0, 0, 0], ["Ca", "2g", 0, 0, 0.3389], ["Mg", "1d", 0.5, 0.5, 0.5], ["Mg", "2h", 0.5, 0.5, 0.1841]], "relaxed_in": "r²SCAN", "starting_structure": "a calculated one from the Alexandria database"}, "values": {"unscreened_plasma_energy_of_free_electrons_eV": 5.14, "least_unscreened_plasma_energy_over_polarisations_eV": 4.96, "polarisation_of_plasmon_and_onset": "none, as they are those of the mean ε", "lowest_plasmon_eV": 9.48, "interband_onset_eV": null, "reflectance_percent": {"450 nm": 58, "550 nm": 62, "633 nm": 57, "650 nm": 57}, "permittivity_at_633_nm": {"ε1": -5.5, "ε2": 10}, "dip_in_reflectance": {"wavelength_nm": 650, "reflectance_percent": 57}, "interband_ε2": {"0.5 eV": 20, "0.75 eV": 8.5, "1 eV": 11, "1.25 eV": 10, "1.5 eV": 8.5, "2 eV": 10, "3 eV": 5.2, "5 eV": 1.8}, "plasmonic_quality_−ε1/ε2_at_633_nm": 0.53, "colour_CIELAB": {"L*": 82, "a*": -6, "b*": 2, "C*": 6}, "sunlight_absorbed_by_an_opaque_piece_percent": 32, "daylight_through_a_10_nm_film_percent": 39, "width_of_hyperbolic_range_eV": 0.0, "absorption_of_a_small_sphere_in_water_um2_per_um3": {"400 to 700 nm": 35, "700 to 1350 nm": 8.5}, "mean_interband_ε2_from_800_to_2500_nm": 11}, "ground_state": {"method": "r²SCAN", "program": "dft", "energy_above_hull_meV_per_atom": 34, "magnetic_order": "none"}, "notes_on_the_results": {"notes": ["The free electrons' plasma energy is 5.14 eV (5.2 across c and 5.0 along c). With the transitions between bands, the lowest plasmon lies at 9.48 eV, where the mean ε₁ rises through zero and ε₂, with the free electrons' part, is 0.19.", "Up to 8 eV, the mean ε₂ of the transitions between bands has local peaks of 10 at 2.1 eV and 2.5 at 5.5 eV. It is already over 1 at 0.3 eV, the lowest energy that is looked at, so no onset is given. A clear window, in which it stays under 1 just above the plasmon, is looked for only where the plasmon lies under 5 eV.", "Between 0.5 and 5 eV, a small sphere of it in water absorbs with its most prominent peak at 4.19 eV, where its cross-section for each volume is 196 μm² per μm³ and ε is −2.9 + 2.0i. The sphere's plasmon needs ε₁ near −3.5 and a small ε₂."]}, "run_times": {"this_property": ["r²SCAN single point with independent-particle optics (6 atoms, 288 k-points, 102 bands, k·p interpolation between the k-points): 55 s on 4 vCPUs (AMD EPYC)."]}}